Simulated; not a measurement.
{"formula": "AgCl2", "space_group": "C2/m", "property": "a calculation that gave no result", "of": {"calculation": "magnetocrystalline anisotropy", "settings": {"functional": "r2SCAN", "self-consistent": false}}, "method": {"name": "magnetocrystalline anisotropy, for the crystal as relaxed in r²SCAN+rVV10", "program": "dft"}, "notes": ["The remaining notes are on the crystal's structure and ground state.", "Without a U, the gap in r²SCAN+rVV10 of a compound with moments on an open d shell can be several times too narrow.", "r²SCAN+rVV10 can choose the wrong magnetic order, or give one to a crystal that really has none."], "caution": "The crystal's structure or ground state is in some doubt; see the notes after the results.", "structure": {"cell": {"a": 7.164, "b": 3.561, "c": 6.73, "beta": 123.28}, "sites": [["Ag", "2a", 0, 0, 0], ["Cl", "4i", 0.5061, 0, 0.2556]], "relaxed_in": "r²SCAN+rVV10", "starting_structure": "a calculated one, made by putting other elements into a structure from the Materials Project or the Crystallography Open Database and relaxing it with the learned potential PET-OMat"}, "ground_state": {"method": "r²SCAN+rVV10", "program": "dft", "energy_above_hull_meV_per_atom": 7, "magnetic_order": "antiferromagnetic"}, "notes_on_the_results": {"notes": ["The anisotropy is not settled, since second variation couldn't be solved, and self-consistent runs alone aren't made for an order of so low a symmetry. The finest k-mesh has 64 points, with a smearing of 0.05 eV.", "The remaining notes are on the crystal's structure and ground state.", "Learned potentials relaxed some other structures of this formula and put them higher, and DFT didn't calculate them, so one may still be lower.", "A non-collinear magnetic order, of which none was calculated, is likely to be lower.", "In its magnetic order, a distortion shifts atoms by up to 0.02 Å, which is averaged out in the structure that is given."]}, "run_times": {"this_calculation": ["r²SCAN single point with force-theorem magnetic anisotropy, stopped by an error (12 atoms, 64 k-points, spin-polarised): 54 s on 16 vCPUs (Intel Xeon).", "r²SCAN single point (12 atoms, 64 k-points, spin-polarised): 25 s on 16 vCPUs (Intel Xeon).", "pymatgen, Ewald sums of magnetic dipoles: 1 s on 4 vCPUs (Intel Xeon).", "Together these used 21 vCPU-minutes."]}}